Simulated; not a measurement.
{"formula": "Cu2ZnGeTe2S2", "space_group": "Fmm2", "property": "surface energy and work function", "of": {"face": "(0 0 1)", "terminations": ["2 Cu, with 2 S at 1.08 Å beneath it as cut", "2 Te, with Ge at 1.57 Å beneath it as cut"]}, "method": {"name": "r²SCAN on a slab", "program": "dft", "known_error": "In our r²SCAN tests, work functions were 0.2 eV too low on average and up to 0.7 (37 faces of 16 crystals), and five elements' mean surface energies within 21% of measurement; compounds' are untested."}, "notes": ["The surface stress is rough: in our test on one face of a metal, it went from 0.8 to 1.9 N/m with the mesh and the thickness.", "The cut breaks 12.5 Cu–Te (2.56 Å) bonds per nm², for the two new faces together.", "The slab's two sides differ, so its energy and stress are their means, and any pair of numbers is in the order of the terminations.", "The slab is bare and stoichiometric. A learned potential (PET-OMat) chose its cut and starting positions, from which r²SCAN relaxed it, with its middle held. A reconstruction may have been missed, and no other thickness was tried.", "The values leave out spin–orbit coupling.", "The remaining notes are on the crystal's structure and ground state.", "r²SCAN puts Cu's and Ag's filled d levels too high, so such a compound's gap is typically 0.6 to 1.1 eV too narrow, and can close."], "caution": "Some of these results are doubtful; see the notes after them.", "values": {"mean_surface_energy_J_per_m2": 0.45, "work_function_eV": [5.1, 4.78], "mean_tensile_surface_stress_averaged_over_directions_N_per_m": 0.5, "outer_atoms_move_out_from_slab_middle_A": [{"Cu": {"least": -2.54, "greatest": -0.6}}, {"Te": 0.01}]}, "structure": {"cell": {"a": 7.926, "b": 8.093, "c": 11.292}, "sites": [["Cu", "8b", 0.25, 0.25, 0], ["Zn", "4a", 0, 0, 0.2077], ["Ge", "4a", 0, 0, 0.7165], ["Te", "8c", 0, 0.2484, 0.3559], ["S", "8d", 0.2385, 0, 0.596]], "relaxed_in": "r²SCAN", "starting_structure": "a calculated one from the Open Quantum Materials Database", "slab": {"atoms": 48, "thickness_A": 16.9, "surface_cell": {"a": 5.66, "b": 11.33, "gamma": 88.8}}}, "ground_state": {"method": "r²SCAN", "program": "dft", "energy_above_hull_meV_per_atom": 87, "magnetic_order": "none"}, "notes_on_the_results": {"notes": ["Relaxing forms new Cu–Ge bonds of 2.46 Å, and doubles the face's cell.", "It moves Cu atoms by up to 2.7 Å, so the values are of a face that has rearranged, and may no longer end as it was cut.", "Another cut of this face gives 0.44 J/m², as the mean of its two sides.", "Another cut of this face gives 0.48 J/m², as the mean of its two sides."]}, "run_times": {"this_property": ["The learned potential PET-OMat, first guess at the structure, which DFT may not use (8 atoms): 11 s on 4 vCPUs (AMD EPYC).", "The learned potential PET-OMat, screening and relaxations of candidate slabs, 3 runs (at most 112 atoms): from 90 s (1 face) to 5.0 min (13 faces) on 16 vCPUs, summing to 8.0 min.", "r²SCAN relaxation in a fixed cell, 5 runs (cell with vacuum): from 57 s (24 atoms, 36 k-points, 6 steps) to 5.2 min (48 atoms, 28 k-points, 13 steps) on 16 vCPUs (AMD EPYC), summing to 13 min.", "r²SCAN single point, 9 runs: from 27 s (8 atoms, 1,200 k-points) to 3.4 min (48 atoms, 48 k-points, cell with vacuum) on 16 vCPUs (AMD EPYC), summing to 14 min.", "r²SCAN single point with band energies (48 atoms, 48 k-points, bands at 17 k-points, cell with vacuum): 3.8 min on 16 vCPUs (AMD EPYC).", "Together these used 10 vCPU-hours.", "These runs were for 5 cuts of its faces together."]}}